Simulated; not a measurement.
{"formula": "YAlO3", "space_group": "Pnma", "property": "relaxed structure and ground state", "method": {"name": "optB86b-vdW", "program": "VASP 6.6.1", "in_general": "The crystal is relaxed with density functional theory in VASP, a plane-wave PAW code, using optB86b-vdW, a nonlocal van der Waals functional, with spin. DFT starts from a learned potential's guess (PET-MAD or PET-OMat) where that lies near the starting structure, and from the starting structure too where the guess goes far. A few collinear magnetic orders are tried wherever a moment survives, and the relaxation keeps the starting symmetry unless such an order lowers it. All this is at 0 K, for perfectly ordered crystals, without zero-point energy, spin–orbit coupling or a Hubbard U. VASP gives the energies, forces and stresses, and our own optimiser moves the atoms and the cell, with the stress corrected for the finite cutoff."}, "values": {"volume_Å3_per_atom": 10.26, "density_g_per_cm3": 5.3, "formation_energy_eV_per_atom": -3.567, "band_gap_eV": 5.67, "least_direct_gap_eV": 5.69, "magnetic_order": "none"}, "structure": {"cell": {"a": 5.338, "b": 7.403, "c": 5.193}, "sites": [["Y", "4c", 0.0519, 0.25, 0.4875], ["Al", "4a", 0, 0, 0], ["O", "4c", 0.4772, 0.25, 0.5861], ["O", "8d", 0.2063, 0.5454, 0.7056]], "relaxed_in": "optB86b-vdW", "starting_structure": "a calculated one from the Materials Project", "before_relaxation": {"space_group": "Pnma", "cell": {"a": 5.317, "b": 7.372, "c": 5.176}, "sites": [["Y", "4c", 0.0523, 0.25, 0.4881], ["Al", "4a", 0, 0, 0], ["O", "4c", 0.4787, 0.25, 0.5832], ["O", "8d", 0.2066, 0.5439, 0.7063]]}}, "notes_on_the_results": {"notes": ["Relaxed YAlO₃: space group Pnma, 20 atoms in the primitive cell, 10.26 Å³ per atom, 5.30 g/cm³", "Neighbours: Y has 8 O at 2.25 to 2.60 Å [1 more O at 3.01 Å]. Al has 6 O (4 at 1.91 and 2 at 1.93 Å) [AlO₆ octahedron]. O1 has 2 Al at 1.91 Å (152° apart) and 2 Y at 2.25 and 2.33 Å. O2 has 2 Al at 1.91 and 1.93 Å (152° apart) and 3 Y (1 at 2.28, 1 at 2.47 and 1 at 2.60 Å). The shortest Y–Al distance is 3.02 Å, Y–Y 3.63 Å and Al–Al 3.70 Å.", "Formation energy: −3.567 eV per atom, from hcp Y (space group P6_3/mmc), fcc Al (space group Fm-3m) and O₂ molecules.", "Magnetism: no moments survive from a start with parallel spins.", "Band gap (optB86b-vdW): 5.67 eV, indirect, from Γ to a point near k = (0, 0, 0.2). At their nearest, the two edges' k-points lie 0.24 Å⁻¹ apart. The least direct gap is 5.69 eV, at Γ. Here k is in the reciprocal axes of the conventional cell."]}, "run_times": {"this_calculation": ["VASP, optB86b-vdW single point, 2 runs (20 atoms): 59 s (24 k-points, spin-polarised, light settings) and 86 s (96 k-points) on 32 vCPUs (Intel Xeon).", "The learned potential PET-OMat, finite-difference Hessian to precondition DFT's relaxation (20 atoms): 13 s on 4 vCPUs (AMD EPYC).", "VASP, optB86b-vdW relaxation (20 atoms, 24 k-points, 5 steps): 3.0 min on 32 vCPUs (Intel Xeon).", "VASP, optB86b-vdW single point with band energies (20 atoms, 54 k-points, bands at 92 k-points): 2.1 min on 32 vCPUs (Intel Xeon).", "Together these used 4.0 vCPU-hours."]}}